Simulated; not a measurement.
{"formula": "WNi9Ga2", "space_group": "P4/mmm", "property": "orbital make-up of the electronic states", "method": {"name": "r²SCAN, with Löwdin's projections of the states", "program": "our DFT code", "known_error": "In our tests on 61 crystals, our DFT code and VASP agreed within 0.05 eV on a centre and 1 point on a share nine times in ten, but another choice of orbitals often changes a share by 10 to 60% of itself, and typically moves a centre by 0.1 eV, or by 0.3 for an early metal's d and 0.7 for a metal's p."}, "notes": ["Our DFT code projects the states on free atoms' orbitals, made orthogonal by Löwdin's method, and our own script averages over energy, so counts and shares are approximate.", "A shell's centre is the mean energy of the middle 80% of its filled states, over all its element's atoms, and its marks are the means around their 10% and 90% points. Its count includes its share of the bonds, so a formally empty shell has one too.", "Energies are from the Fermi level, and states are counted down to −12 eV, or −17 for W 5d, Ga 4s and Ga 4p. A shell may have gaps between its marks, so its centre is a mean and needn't be a level. Weight in a distant band can pull a mark far out, and the centre too.", "Densities of states are of both spins, and are converged to about 5%, except beside narrow peaks and in dips. Those at the Fermi level are averaged over about 0.1 eV, so beside a steep edge they take in its tail.", "The rest of the states lies in shells that aren't named, such as most elements' outer s, or in no orbital, as between the atoms. Most metals' empty p shells aren't projected on, so their neighbours' counts and shares take in part of that weight.", "These states are calculated without spin–orbit coupling, which would split W 5d."], "structure": {"cell": {"a": 3.567, "c": 10.59}, "sites": [["W", "1a", 0, 0, 0], ["Ni", "1c", 0.5, 0.5, 0], ["Ni", "2e", 0, 0.5, 0.5], ["Ni", "2h", 0.5, 0.5, 0.3336], ["Ni", "4i", 0, 0.5, 0.166], ["Ga", "2g", 0, 0, 0.3391]], "relaxed_in": "r²SCAN", "starting_structure": "a calculated one, made by putting other elements into a structure from the Materials Project or the Crystallography Open Database and relaxing it with the learned potential PET-OMat"}, "values": {"filled_shells": {"W 5d": {"electrons_per_atom": 5.0, "centre_eV": -4.18, "lower_mark_eV": -5.9, "upper_mark_eV": -1.6}, "Ni 3d": {"electrons_per_atom": 8.8, "centre_eV": -2.19, "lower_mark_eV": -4.1, "upper_mark_eV": -0.7}, "Ga 4s": {"electrons_per_atom": 1.3, "centre_eV": -7.61, "lower_mark_eV": -10.0, "upper_mark_eV": -2.8}, "Ga 4p": {"electrons_per_atom": 2.5, "centre_eV": -4.39, "lower_mark_eV": -7.5, "upper_mark_eV": -1.9}}, "states_at_the_fermi_level_per_eV_per_atom": 0.26, "mean_states_per_eV_per_atom_in_ranges_from_the_fermi_level": {"−1.5 to 0 eV": 1.53, "−0.3 to 0 eV": 0.55, "0 to 0.3 eV": 0.43, "0 to 1.5 eV": 0.63}, "shares_at_the_fermi_level_percent": {"Ni 3d": 73, "Ga 4p": 10, "W 5d": 9, "Ga 4s": 2, "the rest": 7}, "states_at_the_fermi_level_per_eV_per_atom_of_its_element": {"W 5d": 0.28, "Ni 3d": 0.25, "Ga 4s": 0.025, "Ga 4p": 0.15}}, "ground_state": {"method": "r²SCAN", "program": "our DFT code", "energy_above_hull_meV_per_atom": 0, "magnetic_order": "none"}, "notes_on_the_results": {"notes": ["Within 1.5 eV of the Fermi level the density of states, per eV and atom and averaged over about 0.1 eV, is highest (2.56) at −1.15 eV. Within 1.5 eV of the Fermi level it is lowest (0.26) at the Fermi level."]}, "run_times": {"this_property": ["Our DFT code, r²SCAN single point with density of states (12 atoms, 400 k-points, 2,268-point k-mesh for the density of states): 21 s on 16 vCPUs (AMD EPYC)."]}}